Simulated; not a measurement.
{"formula": "Ca2CeTaN4", "space_group": "P2/m", "property": "magnetic ground state among collinear orders", "method": {"name": "r²SCAN", "program": "dft", "known_error": "On compounds of Ce, Yb and the actinides in our tests, it told rightly whether a magnet has a net moment or is an antiferromagnet in 29 of 41, and gave moments to 30 of 43 that have no magnetic order. Its competing phases and elements may have used any of our builds. Put on one zero, their energies agreed within 0.13 meV per atom in nine of ten, but about one magnetic run in fifty ended in another state."}, "notes": ["The moments are spins alone, and a site's is that within a sphere whose radius is about 0.4 of its atom's shortest bond.", "The values with spin–orbit coupling rest on a further run, with no atom moved and the spins started along c. All the others leave it out.", "r²SCAN leaves the 4f electron of trivalent Ce at the Fermi level, which can make an insulator a metal. A partly filled 4f shell has several states in r²SCAN, and a calculation can end in one that is up to 0.1 eV per atom above the lowest.", "The moment on Ce is the spin alone, without the orbital moment, which opposes the spin and is usually larger."], "caution": "Some of these results are doubtful; see the notes after them.", "values": {"magnetic_order": "antiferromagnetic", "kind_of_order_is_decided_in_this_method": false, "net_moment_μB_per_formula_unit": 0.0, "site_moments_μB": {"Ce": [0.32, -0.32]}, "with_spin_orbit": {"sizes_of_spin_moments_μB": {"Ce": 0.28}}, "without_it_on_the_same_k_points": {"sizes_of_spin_moments_μB": {"Ce": 0.3}}, "list_of_orders": [{"order": "the ground state's order (spins opposed in none of the Ce–Ce pairs at 3.34 Å, all at 5.90 Å and none at 6.86 Å)", "energy_meV_per_magnetic_atom": -1.1}, {"order": "parallel spins", "energy_meV_per_magnetic_atom": 0}, {"order": "spins opposed in none of the Ce–Ce pairs at 3.34 Å, half at 5.90 Å and all at 6.86 Å", "energy_meV_per_magnetic_atom": 3.0}, {"order": "spins opposed in all of the Ce–Ce pairs at 3.34 Å, half at 5.90 Å and none at 6.86 Å", "energy_meV_per_magnetic_atom": 11.2}]}, "structure": {"cell": {"a": 5.904, "b": 3.34, "c": 5.903, "beta": 109.01}, "sites": [["Ca", "1a", 0, 0, 0], ["Ca", "1e", 0.5, 0.5, 0], ["Ce", "1f", 0, 0.5, 0.5], ["Ta", "1g", 0.5, 0, 0.5], ["N", "2m", 0.2741, 0, 0.7152], ["N", "2n", 0.2817, 0.5, 0.2868]], "relaxed_in": "r²SCAN", "starting_structure": "a calculated one from the Alexandria database"}, "ground_state": {"method": "r²SCAN", "program": "dft", "energy_above_hull_meV_per_atom": 80}, "notes_on_the_results": {"notes": ["By their coarse meshes of k-points, the list's energies can be several meV off.", "The magnetic order is undecided, since the lowest states are too close to rank with confidence. One of them has a net moment of 0.4 μB per formula unit, and the values are for another. Spins are parallel out to 3.34 Å, and opposed in all of the Ce–Ce pairs at 5.90 Å and in none at 6.68 Å. The spins form alternating (1 0 −1) layers, 4.8 Å apart. DFT often gives a metal weak moments that the real one lacks, so this one's may not be real.", "This is the lowest state found from ten collinear starts. The list's distances and energies, per Ce, are from rougher runs with fewer k-points, on the structure relaxed from parallel spins. With the full k-points, and relaxed only where that promised a gain, this state lies 1.3 meV per Ce below parallel spins. Relaxing this order promised next to no gain, so its structure is the one to which the parallel start relaxed. The list leaves out further states, from +11.5 up."]}}